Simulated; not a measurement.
{"formula": "Mn2VS4", "space_group": "P-1", "property": "phonon spectrum", "method": {"name": "harmonic phonons by finite displacements in r²SCAN", "program": "The DFT code for the forces and phonopy 4.13 for the interpolation, with our own scripts for the force constants and sums", "known_error": "In our tests on crystals that r²SCAN makes magnetic metals, the highest optical frequency at Γ, without any longitudinal shift, was typically 4% from the measured one and at worst 19% (12 crystals), but it gave a stable ferromagnet (hcp Co) a large imaginary mode in two programs."}, "notes": ["The force constants are from frozen waves at 8 distinct wavevectors, on a superlattice that is at least 7 Å across.", "The electrons are smeared by 0.15 eV, which weakens any anomaly that comes from the Fermi surface.", "On a superlattice under 10 Å across the displacements may be off by 5% or more, since it has few of the long waves on which they rest.", "The sums over the modes are given whether or not the crystal survives to each temperature, and leave out anharmonicity, thermal expansion, the electrons' part and the spins' part.", "The k-points can move a metal's low modes far: in our tests a denser mesh raised one by half in one metal, and made a large imaginary one real in another.", "An instability that the Fermi surface causes between the calculated wavevectors could be missed, as could a weak one to a uniform strain.", "The Debye temperature is that of a Debye spectrum with the same mean frequency, and can lie far from the usual one, which rests on the sound waves.", "The dispersion's lines are in the reciprocal axes of the conventional cell, and run from Γ up to the wave that doubles the primitive cell. A point with * is interpolated, which is least sure for the lowest branches, and can make a real mode imaginary. On a superlattice under 10 Å across, a low mode with * can be off by half or more, as one was in our test of HfVGe.", "Wavevectors q are in the reciprocal axes of the conventional cell.", "The remaining notes are on the crystal's structure and ground state.", "r²SCAN can give a metal moments that are too large, or that the real one lacks, and can choose the wrong order."], "caution": "Some of these results are doubtful; see the notes after them.", "values": {"has_imaginary_modes": false, "highest_frequency_cm-1": 353, "optical_frequencies_at_gamma_cm-1": [101, 106, 146, 177, 186, 188, 208, 249, 261, 265, 267, 281, 287, 305, 321, 328, 328, 349], "frequencies_at_zone_boundary_cm-1": {"q = (0, 1/2, 1/2)": [60, 76, 98, 107, 126, 130, 154, 167, 202, 205, 250, 250, 264, 267, 288, 296, 309, 320, 327, 335, 339], "q = (0, 0, 1/2)": [66, 85, 93, 122, 128, 129, 150, 165, 194, 196, 236, 240, 266, 279, 287, 296, 299, 321, 336, 338, 346], "q = (1/2, 0, 1/2)": [70, 109, 114, 135, 137, 160, 162, 175, 202, 207, 245, 259, 268, 281, 289, 297, 306, 318, 326, 333, 342], "q = (0, 1/2, 0)": [72, 84, 94, 112, 113, 150, 160, 168, 206, 208, 227, 251, 270, 273, 276, 284, 297, 325, 329, 347, 350], "q = (1/2, 1/2, 0)": [72, 100, 117, 122, 139, 140, 150, 191, 197, 222, 230, 253, 273, 284, 291, 298, 304, 322, 331, 335, 341], "q = (1/2, 1/2, 1/2)": [99, 103, 116, 126, 145, 161, 173, 183, 184, 193, 246, 250, 265, 271, 278, 287, 315, 319, 332, 346, 353], "q = (1/2, 0, 0)": [100, 112, 128, 138, 139, 151, 164, 177, 196, 221, 231, 262, 266, 268, 285, 287, 303, 316, 329, 345, 353]}, "dispersion_cm-1": {"(ζ, 0, 0)": {"ζ = 0": [0, 0, 0, 101, 106, 146, 177, 186, 188, 209, 249, 261, 265, 267, 281, 287, 305, 321, 328, 328, 349], "ζ = 1/8*": [36, 40, 54, 102, 125, 145, 174, 185, 189, 211, 245, 262, 264, 271, 279, 285, 303, 320, 329, 333, 347], "ζ = 1/4*": [67, 75, 97, 113, 143, 156, 166, 180, 189, 214, 240, 261, 266, 273, 278, 283, 301, 318, 333, 341, 345], "ζ = 3/8*": [89, 103, 123, 129, 140, 156, 165, 184, 189, 219, 233, 261, 267, 270, 283, 285, 302, 317, 332, 343, 350], "ζ = 1/2": [100, 112, 128, 138, 139, 151, 164, 177, 196, 221, 231, 262, 266, 268, 285, 287, 303, 316, 329, 345, 353]}, "(0, ζ, 0)": {"ζ = 0": [0, 0, 0, 101, 106, 146, 177, 186, 188, 209, 249, 261, 265, 267, 281, 287, 305, 321, 328, 328, 349], "ζ = 1/8*": [24, 29, 46, 101, 106, 143, 171, 188, 192, 209, 241, 263, 267, 269, 282, 285, 300, 322, 327, 334, 348], "ζ = 1/4*": [46, 55, 87, 100, 108, 136, 162, 187, 200, 208, 233, 259, 269, 275, 278, 287, 292, 323, 329, 341, 348], "ζ = 3/8*": [63, 76, 97, 103, 123, 134, 156, 181, 206, 207, 229, 254, 271, 274, 276, 285, 295, 324, 329, 345, 349], "ζ = 1/2": [72, 84, 94, 112, 113, 150, 160, 168, 206, 208, 227, 251, 270, 273, 276, 284, 297, 325, 329, 347, 350]}, "(0, 0, ζ)": {"ζ = 0": [0, 0, 0, 101, 106, 146, 177, 186, 188, 209, 249, 261, 265, 267, 281, 287, 305, 321, 328, 328, 349], "ζ = 1/8*": [23, 29, 42, 99, 109, 147, 170, 183, 190, 210, 243, 257, 267, 275, 278, 288, 302, 322, 327, 332, 348], "ζ = 1/4*": [44, 55, 80, 96, 115, 148, 156, 175, 192, 209, 238, 250, 269, 278, 283, 291, 297, 322, 332, 336, 346], "ζ = 3/8*": [59, 77, 92, 112, 120, 138, 151, 169, 192, 202, 236, 243, 266, 279, 287, 294, 297, 321, 335, 337, 346], "ζ = 1/2": [66, 85, 93, 122, 128, 129, 150, 165, 194, 196, 236, 240, 266, 279, 287, 296, 299, 321, 336, 338, 346]}}, "density_of_states": {"bin_width_cm-1": 20, "percent_of_modes": [0, 0, 1, 4, 4, 8, 7, 6, 6, 6, 4, 4, 5, 12, 10, 5, 12, 6]}, "mean_frequency_cm-1": 221, "mean_frequency_by_element_cm-1": {"Mn": 179, "V": 193, "S": 250}, "debye_temperature_of_the_mean_frequency_K": 425, "widest_gap_cm-1": 0, "zero_point_energy_meV_per_atom": 41.2, "vibrational_free_energy_meV_per_atom": {"50 K": 41, "100 K": 39, "200 K": 25, "298 K": 2, "600 K": -112, "1000 K": -320}, "vibrational_entropy_J_per_K_mol_atoms": {"50 K": 1.9, "100 K": 7.3, "200 K": 18.6, "298 K": 27.1, "600 K": 43.6, "1000 K": 56.1}, "isochoric_heat_capacity_J_per_K_mol_atoms": {"50 K": 4.3, "100 K": 12.0, "200 K": 19.9, "298 K": 22.4, "600 K": 24.3, "1000 K": 24.7}, "isochoric_specific_heat_at_298_K_J_per_g_K": 0.543, "mean_on_site_force_constant_N_per_m": {"Mn": 131, "V": 127, "S": 129}, "rms_displacement_along_one_axis_at_298_K_Å": {"Mn": 0.097, "V": 0.086, "S": 0.088}, "rms_displacement_along_one_axis_at_0_K_Å": {"Mn": 0.047, "V": 0.045, "S": 0.05}, "rms_displacement_by_axis_at_298_K_Å": {"Mn": {"a": 0.109, "b": 0.087, "c": 0.085}, "V": {"a": 0.092, "b": 0.082, "c": 0.085}, "S": {"a": 0.09, "b": 0.083, "c": 0.086}}}, "structure": {"cell": {"a": 3.601, "b": 6.065, "c": 6.435, "alpha": 63.72, "beta": 76.23, "gamma": 85.31}, "sites": [["Mn", "2i", 0.309, 0.2874, 0.4661], ["V", "1a", 0, 0, 0], ["S", "2i", 0.1071, 0.4435, 0.7527], ["S", "2i", 0.3919, 0.0386, 0.2544]], "relaxed_in": "r²SCAN", "starting_structure": "a calculated one from the Open Quantum Materials Database"}, "ground_state": {"method": "r²SCAN", "program": "dft", "energy_above_hull_meV_per_atom": 42, "magnetic_order": "antiferromagnetic"}, "notes_on_the_results": {"notes": ["The zone's boundary is listed only where a wave doubles the cell. The softest mode there has 57% of its kinetic energy on Mn, 30% on S and 13% on V. Mn moves furthest.", "The spectrum has no gap wider than 6 cm⁻¹.", "It's calculated as a metal, without LO–TO splitting, so if the real crystal has a gap, the top of each band of modes may be too low.", "The forces are those of its calculated antiferromagnetic order at 0 K.", "The remaining notes are on the crystal's structure and ground state.", "The crystal's relaxation began in space group C2/m with 7 atoms in the primitive cell, and didn't keep that symmetry.", "Against the structure on which the magnetic orders were first compared, the lowest one's relaxation strains the crystal by up to 6.4% and shifts atoms by up to 0.15 Å.", "The ground state's bands, in r²SCAN, touch or overlap only slightly, and that functional can close a real gap."]}, "run_times": {"this_property": ["r²SCAN single point, 109 runs (spin-polarised): from 62 s (14 atoms, 448 k-points) to 12 min (28 atoms, 224 k-points) on 16 vCPUs, summing to 4.8 h.", "phonopy, phonon spectrum and thermal properties from given force constants (7 atoms): 1 s on 4 vCPUs (Intel Xeon).", "phonopy, phonon density of states from given force constants (7 atoms): 2 s on 4 vCPUs (AMD EPYC).", "phonopy, phonon dispersion from given force constants (7 atoms): 1 s on 4 vCPUs (AMD EPYC).", "Together these used 76 vCPU-hours."]}}